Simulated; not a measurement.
{"series": "Permittivity and gap: perovskite CaTiO₃ with 1 M for Ti and 1 Ta for Ti in 8 formula units, in the lowest arrangement found, stress-free", "what_changes": "M", "about": "These values are gathered from the members' own records, and the series may have further members that aren't given here. A pair of members is compared in the methods that have both. The methods disagree on it if two put it in opposite orders, each by more than any stated margin, and it's otherwise too close to tell if one is within that margin. Signs are counted likewise. A percentage is null where the mean size is within the margin. Agreement between methods doesn't show that they're right.", "quantities": [{"quantity": "1000 over the mean static permittivity", "methods_and_checks": ["DFT in VASP at 0 K, in small ordered cells, from structures that the learned potential PET-MAD proposed. Each functional has its own relaxations. A ferroelectric cell's permittivity is that of one frozen domain. So a dopant or strain that makes it more polar can lower it here, and yet raise it at room temperature, by bringing the Curie point nearer. No such permittivity has a check against measurements. Of the checks against measurements that bear on such cells, r²SCAN+rVV10 passed 2 and missed 3, as the members' records say. It missed the check of changes with doping and alloying. A doped cell is one arrangement in one shape of cell, either of which can decide the sign of a change. Undoped CaTiO₃'s permittivity in r²SCAN+rVV10 is about 290 to 590 along its axes, against a measured 170 at room temperature (quoted by Železný and others)."], "members": [{"member": "Al", "note": "Its own record lists a doubt.", "r²SCAN+rVV10": 6.0, "PBEsol": 3.5, "LDA": 9.1}, {"member": "Ga", "note": "As the cell repeats, its added Ta and Ga atoms form endless rows of sites under 4 Å apart. By formal charges, its ions' shifts give a polarisation in µC/cm² of 3.4 in r²SCAN+rVV10, 3.9 in PBEsol and 1.4 in the LDA. Its own record lists a doubt.", "LDA": 5.9}, {"member": "In", "note": "As the cell repeats, its added Ta and In atoms form endless rows of sites under 4 Å apart. By formal charges, its ions' shifts give a polarisation in µC/cm² of 8.8 in r²SCAN+rVV10, 10.2 in PBEsol and 6.1 in the LDA. Its own record lists a doubt.", "r²SCAN+rVV10": 8.1, "PBEsol": 8.5, "LDA": 7.3}, {"member": "Sc", "note": "As the cell repeats, its added Ta and Sc atoms form endless rows of sites under 4 Å apart. By formal charges, its ions' shifts give a polarisation in µC/cm² of 7.3 in r²SCAN+rVV10, 8.6 in PBEsol and 4.2 in the LDA. Its own record lists a doubt.", "r²SCAN+rVV10": 7.8, "PBEsol": 8.5, "LDA": 6.4}, {"member": "Y", "note": "As the cell repeats, its added Ta and Y atoms form endless rows of sites under 4 Å apart. By formal charges, its ions' shifts give a polarisation in µC/cm² of 5.7 in r²SCAN+rVV10, 6.3 in PBEsol and 4.8 in the LDA. Its own record lists a doubt.", "r²SCAN+rVV10": 6.8, "PBEsol": 7.7, "LDA": 9.5}]}, {"quantity": "the permittivity between fields of ±1 MV/cm along the most polarisable axis", "methods_and_checks": ["DFT in VASP at 0 K, in small ordered cells, from structures that the learned potential PET-MAD proposed. Each functional has its own relaxations. Of the checks against measurements that bear on such cells, r²SCAN+rVV10 passed none and missed 1, as the members' records say. A doped cell is one arrangement in one shape of cell, either of which can decide the sign of a change."], "members": [{"member": "Al", "note": "Its own record lists a doubt.", "r²SCAN+rVV10": 118.0, "PBEsol": 132.0, "LDA": 96.2}, {"member": "Ga", "note": "As the cell repeats, its added Ta and Ga atoms form endless rows of sites under 4 Å apart. The field switches it in PBEsol. Its own record lists a doubt.", "LDA": 121.0}, {"member": "In", "note": "As the cell repeats, its added Ta and In atoms form endless rows of sites under 4 Å apart. Its own record lists a doubt.", "r²SCAN+rVV10": 134.0, "PBEsol": 139.0, "LDA": 115.0}, {"member": "Sc", "note": "As the cell repeats, its added Ta and Sc atoms form endless rows of sites under 4 Å apart. The field switches it in PBEsol. Its own record lists a doubt.", "r²SCAN+rVV10": 130.0, "PBEsol": 137.0, "LDA": 112.0}, {"member": "Y", "note": "As the cell repeats, its added Ta and Y atoms form endless rows of sites under 4 Å apart. Its own record lists a doubt.", "r²SCAN+rVV10": 142.0, "PBEsol": 145.0, "LDA": 115.0}]}, {"quantity": "the gap, in eV", "methods_and_checks": ["DFT in VASP at 0 K, in small ordered cells, from structures that the learned potential PET-MAD proposed. Each functional has its own relaxations, but for the hybrids and any G₀W₀, which are on the r²SCAN+rVV10 structures. Of the checks against measurements that bear on such cells, HSE06 passed 1 and missed none, as the members' records say. A doped cell is one arrangement in one shape of cell, either of which can decide the sign of a change."], "members": [{"member": "Al", "note": "Its own record lists a doubt.", "r²SCAN+rVV10": 2.72, "PBEsol": 2.36, "LDA": 2.38, "HSE06": 3.87}, {"member": "Ga", "note": "As the cell repeats, its added Ta and Ga atoms form endless rows of sites under 4 Å apart. Its own record lists a doubt.", "r²SCAN+rVV10": 2.8, "PBEsol": 2.44, "LDA": 2.42, "HSE06": 3.98, "dielectric-dependent hybrid": 4.01}, {"member": "In", "note": "As the cell repeats, its added Ta and In atoms form endless rows of sites under 4 Å apart. Its own record lists a doubt.", "r²SCAN+rVV10": 2.64, "PBEsol": 2.3, "LDA": 2.15, "HSE06": 3.77, "dielectric-dependent hybrid": 3.86}, {"member": "Sc", "note": "As the cell repeats, its added Ta and Sc atoms form endless rows of sites under 4 Å apart. Its own record lists a doubt.", "r²SCAN+rVV10": 2.82, "PBEsol": 2.45, "LDA": 2.32, "HSE06": 3.97, "dielectric-dependent hybrid": 4.01}, {"member": "Y", "note": "As the cell repeats, its added Ta and Y atoms form endless rows of sites under 4 Å apart. Its own record lists a doubt.", "r²SCAN+rVV10": 2.83, "PBEsol": 2.45, "LDA": 2.37, "HSE06": 4.0, "dielectric-dependent hybrid": 4.11}]}]}